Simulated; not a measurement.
{"formula": "Ag8In2Ga3", "space_group": "P2/m", "property": "plasma frequency and Fermi velocity", "method": {"name": "r²SCAN", "program": "The DFT code and BoltzTraP2 26.3.1", "known_error": "In our tests on 28 metals, its plasma frequencies missed the measured ones by 13% in the median and were mostly too high, most of all in the magnets Fe and FeSn, at 1.7 and 2.6 times the measured."}, "notes": ["BoltzTraP2 interpolated the bands from 13878 irreducible k-points. The sums over the Fermi surface are at 300 K, without spin–orbit coupling. The plasma frequency is Drude's, unscreened. All electrons are taken to have one mean free path λ, which isn't calculated. Correlations that make electrons heavier are left out."], "values": {"plasma_frequency_eV": 5.46, "rms_fermi_velocity_1e5_m_per_s": 8.58, "resistivity_times_mean_free_path_1e-16_ohm_m2": 15.2, "lowest_plasma_frequency_eV": 4.96, "highest_plasma_frequency_eV": 5.83, "resistivity_times_mean_free_path_along_best_axis_1e-16_ohm_m2": 12.5, "resistivity_times_mean_free_path_along_worst_axis_1e-16_ohm_m2": 17.9}, "structure": {"cell": {"a": 9.471, "b": 3.042, "c": 9.512, "beta": 118.97}, "sites": [["Ag", "2m", 0.2138, 0, 0.3129], ["Ag", "2m", 0.3444, 0, 0.8639], ["Ag", "2n", 0.1711, 0.5, 0.5548], ["Ag", "2n", 0.2898, 0.5, 0.0891], ["In", "2m", 0.4661, 0, 0.6432], ["Ga", "1a", 0, 0, 0], ["Ga", "2n", 0.0588, 0.5, 0.766]], "relaxed_in": "r²SCAN", "starting_structure": "a calculated one from the Alexandria database"}, "ground_state": {"method": "r²SCAN", "program": "dft", "energy_above_hull_meV_per_atom": 68, "magnetic_order": "none"}, "notes_on_the_results": {"notes": ["The plasma frequency is 5.83 eV along b, 5.56 at 5° from [101] and 4.96 at 6° from [10−1], with a root mean square of 5.46. On their own k-mesh, these sums have 0.29 states per eV and atom at the Fermi level.", "The resistivity times λ is 12.5 × 10⁻¹⁶ Ω m² along b, 16.5 at 18° from the normal to the ab plane and 17.9 at 18° from a, with a harmonic mean of 15.2."]}, "run_times": {"this_property": ["r²SCAN single point with band energies, 35 runs (13 atoms, 210 k-points): from 20 s (bands at 88 k-points) to 96 s (bands at 771 k-points) on 16 vCPUs, summing to 33 min.", "BoltzTraP2, band interpolation and Boltzmann transport, 4 runs (13 atoms): from 7 s (6 bands, 88 irreducible k-points) to 25 s (7 bands, 1,756 irreducible k-points) on 4 vCPUs (AMD EPYC), summing to 50 s.", "BoltzTraP2, band interpolation and Boltzmann transport, 2 runs (13 atoms, 7 bands): 68 s (4,840 irreducible k-points) and 11 min (13,878 irreducible k-points) on 32 vCPUs (Intel Xeon).", "Together these used 15 vCPU-hours."]}}